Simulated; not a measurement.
{"film": "Mo", "face": "Mo(110)", "precursor": "MoH2Cp2", "co_reactants": ["CH3CH(CH3)OH"], "abbreviations": {"CpH": "cyclopentadiene, C5H6", "Cp": "cyclopentadienyl, C5H5"}, "about": "A calculated cycle of thermal atomic layer deposition (ALD), in growth on one face of the film itself, so it says nothing of nucleation on another material. Its values are calculated, and use a measurement only where they say so. The precursor and the process may never have been tried, and volatility wasn't calculated. * marks an adsorbed species, (g) a gas and (s) a solid. Formulas show which atoms are joined, and no multiple bonds.", "caveat": "In rev-vdW-DF2's tests of this slab with Cl, CO and an adatom, a finer k-mesh than the energies' moved an energy of adsorption by up to 0.03 eV (1.5%), a wider cell (where the site was the same) by 0.02 eV (0.8%), and more held layers by 0.02 eV (0.9%), where the percentages are of those energies' mean size. ", "series": ["Thermal ALD on Mo(110) with CH3CH(CH3)OH, in which the metal's precursor changes", "Thermal ALD on Mo(110) from MoH2Cp2, in which the co-reactant changes", "Thermal ALD from MoH2Cp2 and CH3CH(CH3)OH, in which the film or its face changes"], "conditions": "MoH2Cp2 at 10 Pa for 2 s, then CH3CH(CH3)OH at 100 Pa for 10 s, each followed by 5 s in vacuum.", "method": {"slab": "The slab was cut from the crystal at rev-vdW-DF2's lattice (a = 3.149 Å), and is 6.7 Å thick, with its lowest 50% of atoms held.", "dft": "Plane-wave PAW DFT in our DFT code. Each adsorbed fragment and each step was calculated alone on a slab about 11 to 14 Å wide. Learned potentials proposed poses and paths, and rev-vdW-DF2 gave the structures and the adsorbates' harmonic vibrations. r²SCAN+rVV10, optB88-vdW and RPBE are single points on those. optB88-vdW is close kin to rev-vdW-DF2, so their agreement shows little. RPBE has no dispersion, and can leave a molecule unbound on those structures, which acts as a false barrier to its landing, so its kinetics means little for bulky precursors.", "network": "The steps were listed by rule: the loss of each ligand, the scissions of small fragments, chosen transfers of H and of ligands, and the ways to volatile products. A step outside that list may be faster. A metal complex or silane that any of our cycles doses is taken only in the pose in which it lands, even where a step makes it on the face. Some have a form that is lower by 0.2 to about 2 eV, so such a step can be far too slow. A larger ligand breaks down only by the one or two routes that a rough search with the learned potential PET-MAD found easiest, and takes H in one order. That choice matters: for one Ru precursor, adding other cycles' carbon fragments cut the growth 7 to 600 times, and the precursor's own deposition thousands of times.", "rates": "Harmonic transition-state theory, on the adsorbates' own modes less a saddle's lowest, with those under 50 cm⁻¹ raised to that, and ideal gases with their full entropy. There's no tunnelling, and equivalent paths count once. Diffusion and a molecule's landing in its adsorbed state are assumed to have no barrier. An atom joins or leaves a solid, with no barrier, as a bare adatom. On a flat face a lone one usually lies well above the solid, so the last ligand may leave more easily at a real step or island. A metal atom can also do so with one of the face's O, as at a kink, and in a further run with one halogen. Either can give etching, which may or may not be real. Where DFT's layers of a compound film's own elements, or of Al or Zn, gather into islands, atoms also pass straight between those and the solids, which can speed etching as well as growth, though a step's values are a lone adatom's. Other atoms first have to leave theirs.", "simulation": "Our own mean-field rate equations, with 15 sites a nm² and nothing fitted to measurements, ran from the clean face for up to 100 cycles. Residues can go on building up for thousands, so even a growth that isn't marked as still changing may later fall, or stop. By-products never return, one with a metal, Si or B but no C or H leaves no faster than its vapour pressure in that functional allows (where it isn't also a reactant, and the calculated solids and 100 Pa of O2 can make it up; RPBE's is often many powers of ten above the others', and can give false etching), and the face keeps its structure. In a cycle, residues stay on top and block the face, and a solid that their chemical potentials favour is only noted. The precursor was also run by itself, on the steps that all its cycles on this face share, and once more with its metal's carbides, nitrides, oxides and phosphides free to grow and one atomic layer of the film within reach. Any carbon of its own can also become graphite, with no barrier, in a third such run, and in no other. In those three its own O, and its N except on a nitride, are crowded as its other fragments are. No other solid has a surface of its own, so the model can miss the growth of an oxide that ends a real window. The cycles ended sooner only where they repeated exactly, or were very slow to integrate. Any others are marked as still changing if their deposit varied by over 5% plus 0.005 atoms a nm² in the last 30, unless they swing. A swing's mean can depend on the time steps. Bare foreign adatoms that are under 1e-20 a site name no solid, unless the face also holds islands of them, or bare carbon chains.", "crowding": "A fragment's binding weakens as in DFT's layers of it, or of one with the same two or more atoms other than H, and steeply beyond the densest, which a small cell can make too sharp for a large ligand. Any other, and NH3, is raised by the layer's spreading pressure times its van der Waals footprint, and if it's volatile by at most its binding. Any attraction in DFT's layers is left out, unless single atoms gather into islands. A gas with a calculated vapour pressure counts as volatile above 1e-4 Pa, a sharp switch that can itself start or stop the growth. Only this cycle's own layers lend their curves, so another cycle on this face may crowd the same fragment differently. A molecule that may lie on top of the layer takes almost no room, so one that evaporates slowly can pile up past a layer. A metal complex's saddle is raised as its reactants are, and any other by the mean of its two sides. There are no hydrogen bonds between unlike species, so NH3 and H2O are hindered too much. In 5678 of our rev-vdW-DF2 calculations of a fragment or a saddle in a layer of another, made after this rule was chosen, the mean rise was 0.52 eV, and 0.80 eV by this rule, whose mean error was 0.50 eV (77% of the rises' mean size). 40% of those layers were of O, CO, Cl or F, and 75% on pure metals. A full layer can jam, since a step's products need their whole size in it, which can give a false lack of growth. Growth can be very sensitive to those sizes: making one residue 7% smaller cut one cycle's a hundredfold, and giving fragments that differ only in H their own sizes, in place of one, moved some onsets by over 200 K, in several functionals alike. The model also assumes that H crowds only H, that bare metal atoms crowd only each other, that a co-reactant's own O, N, halogen, Si, B, Al or Zn species crowd only each other (but for O beside a halide or oxide precursor), and that all the rest crowd each other. In DFT's layers those groups do crowd each other. The assumption stands in for a real layer's defects and for reactions on top of it, so the groups' amounts can add up to more than a real face holds. One further run has a single group. Where a layer was calculated in two cells, and its lone fragment binds more strongly in the wider one than in the narrower, that gain is left out, as is any smaller repulsion."}, "checks_against_measurements": ["This model missed our pass mark against published processes (70% of each outcome right, and temperatures within 50 K, better than guessing their median and 75% in order). So did an earlier version, whose cases guided its changes. It ran at its own doses, on flat faces, and is fitted to no case, but wasn't built blind to any. Growth counted, self-limited or not, at any temperature that the paper tried, unless one foreign solid stayed favoured. The figures are rev-vdW-DF2's. Its new cases are too few for a pass. Of 6 processes that grew the metal, it grew it in 3, but all of those are just old cases with one more dose. In 6 that grew an oxide or a nitride, it grew no metal, but nothing else either. For 7 precursors, its temperatures of decomposition were a mean 219 K from the published ones (42% of the absolute temperature; +162 K with its sign), or 120 K (23%; +40 K) if their carbon can become graphite, against 85 K for guessing their median. Many of the published ones are only upper bounds, and one is disputed. On the old cases, which are no test of the changes, it grew the metal in 19 of the 24 that did (RPBE in 4, and rev-vdW-DF2 in 2 if every adsorbate crowds every other), and wrongly in 3 of the 11 that didn't. It was off by 78 K (16%; +58 K) in 18 lowest reported temperatures of growth, against 47 K for guessing, and by 267 K (50%; +255 K) in 8 of decomposition, or 126 K (24%; +37 K) with graphite, against 86 K. Temperatures outside 50 to 650 °C count as those ends, and without graphite 9 of the 15 precursors didn't decompose below 650 °C. Most of the processes that grew the metal burn the ligands of Ru, Rh or Ir, and none confirms the model's growth from a chloride, or of a silicide or an aluminide.", "Against the tabulated enthalpies of 26 whole reactions of 12 precursors (halides, carbonyls and RuO₄), for each molecule of precursor, the mean absolute error was 1.57 eV (47% of the mean size) in rev-vdW-DF2, 1.59 (47%) in r²SCAN+rVV10, 1.94 (57%) in optB88-vdW and 1.76 (52%) in RPBE. Every one was too far uphill in every method, so the methods' spread doesn't show this error. VASP repeated three of them in all but RPBE, and was a further 0.05 to 0.36 eV uphill (2% to 13% of the error). In rev-vdW-DF2, 93 differences between them of over 0.3 eV (5.1 on average) were 15% off, and 95% had the right sign. So rev-vdW-DF2 missed our pass mark (0.5 eV and 15%). For 3 that burn two precursors' ligands, the mean absolute error was 5.53 eV (8.9% of the mean size) in rev-vdW-DF2, 4.46 (7.1%) in r²SCAN+rVV10, 5.67 (9.1%) in optB88-vdW and 4.88 (7.8%) in RPBE. So rev-vdW-DF2 missed our pass mark (the same).", "Against 15 barriers of small molecules on Ru, Rh, Ir and NiAl, derived from measurements (three are those of functionals that match molecular beams, one of them RPBE), the mean absolute error was 0.41 eV (46% of the mean size) in rev-vdW-DF2, 0.50 (55%) in r²SCAN+rVV10, 0.35 (39%) in optB88-vdW and 0.16 (18%) in RPBE. On average rev-vdW-DF2 put the 7 from the gas 0.56 eV (77%) too low, the 5 splittings on the surface 0.29 eV (31%) too low and the 3 recombinations 0.28 eV (22%) too high. In rev-vdW-DF2, 29 differences between them of over 0.2 eV (0.87 on average) were 58% off, and 86% had the right sign. So rev-vdW-DF2 missed our pass mark (0.2 eV and 25%, with differences under 50% off and 85% right in sign). RPBE met it. Trends between faces are barely tested. No measured case had a halogen, a precursor or a large ligand, or was on Mo or a silicide.", "Against 9 binding energies of H, O and small molecules on Ru, Rh and Ir, derived from measurements, the mean absolute error was 0.33 eV (29% of the mean size) in rev-vdW-DF2, 0.49 (43%) in r²SCAN+rVV10, 0.33 (29%) in optB88-vdW and 0.29 (25%) in RPBE. In rev-vdW-DF2, all of them were too strong. RPBE's error is mostly that of NH₃ and two alkanes, which it binds too weakly or not at all. In rev-vdW-DF2, 7 differences between them of over 0.2 eV (0.61 on average) were 25% off, and 100% had the right sign. So rev-vdW-DF2 missed our pass mark (0.2 eV and 25%, with differences under 50% off and 85% right in sign). Trends between faces are barely tested. No measured case had a halogen, a precursor or a large ligand, or was on Mo or a compound."], "this_network": {"fragments": 82, "steps": {"with a saddle": 116, "with no saddle on their lowest proposed path": 2, "with an estimated top": 5}, "layers": 12}, "how_steps_are_given": "Each functional's list is the reaction energy and the barrier (electronic, in eV), and log10 of the rate constant per second at 200, 300 and 400 °C. All are for the bare face, and count from reactants that lie apart, so crowding changes them. A rate is the constant times each reactant's coverage, and a landing's is for one site at its dose's pressure. The bonds and the prefactor are rev-vdW-DF2's, and the prefactor goes with the electronic barrier at 300 °C. The lists of fastest steps rank only scissions, chosen transfers and desorption, and not additions or most other reverse steps, which may be faster.", "cycle": {"simulation": "rev-vdW-DF2's at 400 °C", "outcome": "no growth of Mo, with solid C favoured", "route": "A closed route for one unit of film, which doesn't run at any useful rate. It's pieced together from the commonest steps in any of that simulation's cycles, with a preference for taking up a co-reactant and for ordinary by-products.", "net": {"reaction": "MoH2Cp2(g) + 2 CH3CH(CH3)OH(g) → Mo(s) + 2 cyclo[CH2CH2CH2CHCH](g) + 2 CH3C(CH3)O(g)", "electronic energy, and free energy at 200, 300 and 400 °C with each gas at 1 bar, in eV": {"rev-vdW-DF2": [-0.71, -1.66, -1.87, -2.08], "r²SCAN+rVV10": [-0.61, -1.56, -1.77, -1.98], "optB88-vdW": [-0.8, -1.75, -1.96, -2.17], "RPBE": [-1.2, -2.16, -2.37, -2.57]}, "agreement": "The functionals agree on the sign at 300 °C, where they differ by up to 0.60 eV, or 30% of its mean size.", "by_other_methods": {"about": "Enthalpy at 298 K, partly from measurement. The gases and the solid's free atoms are in each method, in Gaussians, with rev-vdW-DF2's vibrations. The atoms condense by their elements' measured enthalpies of sublimation (CRC Handbook, 2000), and a compound forms from its elements in rev-vdW-DF2. It has no spin–orbit coupling, whose lowering of a heavy atom would put deposition further downhill. No rate or simulation uses it. Against the tabulated enthalpies of 12 reductions of gaseous halides and oxides by H₂, the mean absolute error was 0.46 eV (20% of the mean size) in ωB97M-V, 0.55 (23%) in ωB97M(2) and 0.35 (15%) in CCSD(T). So ωB97M-V missed our pass mark (0.5 eV and 15%). On the 26 reactions by which the slabs' methods were checked, the mean absolute error was 0.72 eV (21% of the mean size) in ωB97M-V, 0.85 (25%) in ωB97M(2) and 0.32 (9.4%) in CCSD(T). On the 3 that burn ligands, the mean absolute error was 1.68 eV (2.7% of the mean size) in ωB97M-V, 1.68 (2.7%) in ωB97M(2) and 0.32 (2.1%) in CCSD(T) (on the 1 that gave a value). No scored case had Rh or Ir.", "enthalpy_at_25_°C_eV": {"CCSD(T)": -0.93, "ωB97M-V": -1.35, "ωB97M(2)": -0.7}}}, "doses": [{"dose": "MoH2Cp2", "sum": "MoH2Cp2(g) + 2 CCHCHCC* → Mo(s) + 2 cyclo[CH2CH2CH2CHCH](g) + 5 C2*", "steps": [{"step": "MoH2Cp2(g) → MoH2Cp2*", "rev-vdW-DF2": [-4.62, 0.0, 3.7, 3.7, 3.7], "r²SCAN+rVV10": [-5.03, 0.0, 3.7, 3.7, 3.7], "optB88-vdW": [-4.42, 0.0, 3.7, 3.7, 3.7], "RPBE": [-2.34, 0.0, 3.7, 3.7, 3.7]}, {"step": "MoH2Cp2* → MoHCp2* + H*, with no saddle by assumption", "note": "Many starts of MoH2Cp2* fell apart as they relaxed on the learned potential PET-MAD, so the simulation lets it split and rejoin with no saddle, beside any path that has one. DFT didn't test that.", "reaction_energy_eV": {"rev-vdW-DF2": -0.2, "r²SCAN+rVV10": -0.22, "optB88-vdW": -0.19, "RPBE": -0.21}}, {"step": "MoHCp2* → MoCp2* + H*", "rev-vdW-DF2": [-0.12, 0.1, 12.2, 12.3, 12.4], "r²SCAN+rVV10": [-0.17, 0.11, 12.1, 12.2, 12.3], "optB88-vdW": [-0.11, 0.11, 12.1, 12.2, 12.4], "RPBE": [-0.11, 0.12, 11.9, 12.1, 12.2], "bonds_at_the_saddle": "Mo–H 2.58 Å", "log10_prefactor": 13.2}, {"step": "MoCp2* → Mo(Cp)* + (Cp)*", "rev-vdW-DF2": [-0.1, 0.43, 8.1, 9.0, 9.7], "r²SCAN+rVV10": [-0.09, 0.48, 7.5, 8.6, 9.3], "optB88-vdW": [-0.06, 0.29, 9.6, 10.3, 10.8], "RPBE": [0.15, 0.16, 11.0, 11.4, 11.8], "bonds_at_the_saddle": "Mo–C 3.42 Å", "log10_prefactor": 12.8}, {"step": "Mo(Cp)* → Mo* + (Cp)*", "rev-vdW-DF2": [-0.03, 0.15, 11.0, 11.3, 11.5], "r²SCAN+rVV10": [-0.05, 0.18, 10.7, 11.1, 11.3], "optB88-vdW": [-0.07, 0.11, 11.4, 11.7, 11.9], "RPBE": [-0.12, 0.11, 11.4, 11.6, 11.8], "bonds_at_the_saddle": "Mo–C 3.27 Å", "log10_prefactor": 12.6}, {"step": "CCHCHCC* → CHCC* + CHC*", "times": "2", "rev-vdW-DF2": [-0.28, 1.07, 2.7, 4.6, 5.9], "r²SCAN+rVV10": [-0.41, 1.03, 3.1, 4.9, 6.1], "optB88-vdW": [-0.2, 1.16, 1.7, 3.7, 5.1], "RPBE": [-0.21, 1.17, 1.6, 3.6, 5.1], "bonds_at_the_saddle": "C–C 1.90 Å", "log10_prefactor": 13.9}, {"step": "CHCC* → C2* + CH*", "times": "2", "rev-vdW-DF2": [-0.85, 0.48, 8.3, 9.1, 9.8], "r²SCAN+rVV10": [-0.97, 0.49, 8.2, 9.1, 9.7], "optB88-vdW": [-0.89, 0.47, 8.4, 9.2, 9.8], "RPBE": [-0.89, 0.48, 8.3, 9.2, 9.8], "bonds_at_the_saddle": "C–C 1.95 Å", "log10_prefactor": 13.4}, {"step": "CHC* → C2* + H*", "times": "2", "rev-vdW-DF2": [-0.15, 1.0, 3.8, 5.5, 6.6], "r²SCAN+rVV10": [-0.21, 1.02, 3.6, 5.3, 6.5], "optB88-vdW": [-0.14, 1.05, 3.3, 5.1, 6.3], "RPBE": [-0.1, 1.05, 3.3, 5.0, 6.3], "bonds_at_the_saddle": "C–H 1.39 Å", "log10_prefactor": 14.3}, {"step": "CH* → C* + H*", "times": "2", "rev-vdW-DF2": [-0.01, 1.11, 2.3, 4.2, 5.5], "r²SCAN+rVV10": [-0.03, 1.18, 1.5, 3.5, 4.9], "optB88-vdW": [0.04, 1.17, 1.6, 3.6, 5.0], "RPBE": [0.16, 1.24, 0.9, 3.0, 4.5], "bonds_at_the_saddle": "C–H 1.53 Å", "log10_prefactor": 13.9}, {"step": "(Cp)* + H* → CpH*", "times": "2", "rev-vdW-DF2": [0.68, 0.93, 3.5, 5.2, 6.4], "r²SCAN+rVV10": [0.73, 0.98, 2.9, 4.7, 6.0], "optB88-vdW": [0.66, 0.98, 3.0, 4.7, 6.0], "RPBE": [0.63, 0.95, 3.3, 5.0, 6.2], "bonds_at_the_saddle": "C–H 1.48 Å", "log10_prefactor": 13.3}, {"step": "CpH* + H* → cyclo[CH2CH2CHCHCH]*", "times": "2", "rev-vdW-DF2": [0.62, 0.76, 4.8, 6.2, 7.3], "r²SCAN+rVV10": [0.7, 0.84, 4.0, 5.6, 6.8], "optB88-vdW": [0.57, 0.77, 4.7, 6.2, 7.3], "RPBE": [0.46, 0.73, 5.2, 6.6, 7.6], "bonds_at_the_saddle": "C–H 1.50 Å", "log10_prefactor": 13.0}, {"step": "cyclo[CH2CH2CHCHCH]* + H* → cyclo[CH2CH2CH2CHCH]*", "times": "2", "rev-vdW-DF2": [0.28, 0.62, 6.0, 7.1, 7.9], "r²SCAN+rVV10": [0.32, 0.65, 5.7, 6.9, 7.8], "optB88-vdW": [0.24, 0.68, 5.4, 6.7, 7.5], "RPBE": [0.13, 0.67, 5.5, 6.7, 7.6], "bonds_at_the_saddle": "C–H 1.54 Å", "log10_prefactor": 12.6}, {"step": "cyclo[CH2CH2CH2CHCH]* → cyclo[CH2CH2CH2CHCH](g)", "times": "2", "rev-vdW-DF2": [1.84, 1.84, -1.8, 1.6, 4.0], "r²SCAN+rVV10": [2.09, 2.09, -4.5, -0.6, 2.1], "optB88-vdW": [1.73, 1.73, -0.7, 2.5, 4.8], "RPBE": [0.56, 0.56, 11.8, 12.8, 13.1], "log10_prefactor": 17.8}, {"step": "2 C* → C2*", "rev-vdW-DF2": [-0.13, 1.65, -4.3, -1.3, 0.9], "r²SCAN+rVV10": [-0.1, 1.72, -5.0, -1.9, 0.4], "optB88-vdW": [-0.21, 1.57, -3.5, -0.6, 1.4], "RPBE": [-0.35, 1.39, -1.5, 1.1, 2.8], "bonds_at_the_saddle": "C–C 2.06 Å", "log10_prefactor": 13.2}, {"step": "Mo* → Mo(s)", "reaction_energy_eV": {"rev-vdW-DF2": -1.12, "r²SCAN+rVV10": -1.18, "optB88-vdW": -1.03, "RPBE": -0.99}}]}, {"dose": "CH3CH(CH3)OH", "sum": "2 CH3CH(CH3)OH(g) + 5 C2* → 2 CH3C(CH3)O(g) + 2 CCHCHCC*", "steps": [{"step": "CH3CH(CH3)OH(g) → CH3CH(CH3)OH*", "times": "2", "rev-vdW-DF2": [-1.03, 0.0, 5.0, 5.0, 4.9], "r²SCAN+rVV10": [-1.19, 0.0, 5.0, 5.0, 4.9], "optB88-vdW": [-1.08, 0.0, 5.0, 5.0, 4.9], "RPBE": [-0.13, 0.0, 2.0, 1.9, 1.9]}, {"step": "CH3CH(CH3)OH* → CH3CH(CH3)O* + H*", "times": "2", "rev-vdW-DF2": [-1.58, 0.28, 11.7, 12.0, 12.1], "r²SCAN+rVV10": [-1.7, 0.29, 11.6, 11.9, 12.1], "optB88-vdW": [-1.6, 0.3, 11.5, 11.8, 12.0], "RPBE": [-1.34, 0.37, 10.8, 11.2, 11.5], "bonds_at_the_saddle": "O–H 1.18 Å", "log10_prefactor": 14.4}, {"step": "CH3CH(CH3)O* → CH3C(CH3)O* + H*", "times": "2", "rev-vdW-DF2": [0.02, 0.81, 5.9, 7.1, 8.0], "r²SCAN+rVV10": [-0.02, 0.83, 5.6, 6.9, 7.8], "optB88-vdW": [0.09, 0.9, 4.9, 6.2, 7.3], "RPBE": [0.21, 0.97, 4.2, 5.7, 6.8], "bonds_at_the_saddle": "C–H 1.57 Å", "log10_prefactor": 14.2}, {"step": "CH3C(CH3)O* → CH3C(CH3)O(g)", "times": "2", "rev-vdW-DF2": [1.91, 1.91, -1.8, 1.7, 4.1], "r²SCAN+rVV10": [2.15, 2.15, -4.3, -0.3, 2.4], "optB88-vdW": [1.95, 1.95, -2.1, 1.4, 3.9], "RPBE": [0.7, 0.7, 11.2, 12.4, 13.1], "log10_prefactor": 18.6}, {"step": "C2* + H* → CHC*", "times": "2", "rev-vdW-DF2": [0.15, 1.15, 1.3, 3.4, 4.9], "r²SCAN+rVV10": [0.21, 1.24, 0.4, 2.6, 4.2], "optB88-vdW": [0.14, 1.19, 0.9, 3.0, 4.6], "RPBE": [0.1, 1.15, 1.3, 3.4, 4.9], "bonds_at_the_saddle": "C–H 1.39 Å", "log10_prefactor": 13.5}, {"step": "C2* → 2 C*", "rev-vdW-DF2": [0.13, 1.78, -5.2, -2.0, 0.3], "r²SCAN+rVV10": [0.1, 1.82, -5.6, -2.3, 0.1], "optB88-vdW": [0.21, 1.78, -5.1, -1.9, 0.4], "RPBE": [0.35, 1.74, -4.7, -1.5, 0.7], "bonds_at_the_saddle": "C–C 2.06 Å", "log10_prefactor": 13.7}, {"step": "C* + H* → CH*", "times": "2", "rev-vdW-DF2": [0.01, 1.12, 1.5, 3.6, 5.0], "r²SCAN+rVV10": [0.03, 1.21, 0.5, 2.7, 4.3], "optB88-vdW": [-0.04, 1.13, 1.4, 3.5, 4.9], "RPBE": [-0.16, 1.08, 1.9, 3.9, 5.3], "bonds_at_the_saddle": "C–H 1.53 Å", "log10_prefactor": 13.4}, {"step": "C2* + CH* → CHCC*", "times": "2", "rev-vdW-DF2": [0.85, 1.33, -1.2, 1.3, 3.1], "r²SCAN+rVV10": [0.97, 1.46, -2.5, 0.2, 2.1], "optB88-vdW": [0.89, 1.36, -1.5, 1.0, 2.8], "RPBE": [0.89, 1.37, -1.6, 1.0, 2.8], "bonds_at_the_saddle": "C–C 1.95 Å", "log10_prefactor": 13.0}, {"step": "CHCC* + CHC* → CCHCHCC*", "times": "2", "rev-vdW-DF2": [0.28, 1.34, -1.6, 0.9, 2.7], "r²SCAN+rVV10": [0.41, 1.44, -2.6, 0.1, 2.0], "optB88-vdW": [0.2, 1.36, -1.7, 0.8, 2.6], "RPBE": [0.21, 1.38, -2.0, 0.6, 2.4], "bonds_at_the_saddle": "C–C 1.90 Å", "log10_prefactor": 12.8}]}]}, "competing_reactions": {"fastest_steps_of_each_reactant_and_ligand": {"MoH2Cp2*": [{"step": "MoH2Cp2* → MoHCp2* + H*, with no saddle by assumption", "values": "as above"}, {"step": "MoH2Cp2* → MoHCp2* + H*", "rev-vdW-DF2": [-0.2, 0.12, 12.1, 12.3, 12.5], "r²SCAN+rVV10": [-0.22, 0.15, 11.9, 12.1, 12.3], "optB88-vdW": [-0.19, 0.13, 12.0, 12.2, 12.4], "RPBE": [-0.21, 0.16, 11.8, 12.0, 12.2], "bonds_at_the_saddle": "Mo–H 2.42 Å", "log10_prefactor": 13.4}, {"step": "MoH2Cp2* → MoH2(Cp)* + (Cp)*", "rev-vdW-DF2": [-0.31, 0.31, 9.9, 10.6, 11.0], "r²SCAN+rVV10": [-0.38, 0.3, 10.0, 10.6, 11.0], "optB88-vdW": [-0.39, 0.27, 10.4, 10.9, 11.3], "RPBE": [-0.68, 0.18, 11.3, 11.7, 12.0], "bonds_at_the_saddle": "Mo–C 3.00 Å", "log10_prefactor": 13.3}, {"step": "MoH2Cp2* → MoH2Cp2(g)", "rev-vdW-DF2": [4.62, 4.62, -32.6, -23.8, -17.7], "r²SCAN+rVV10": [5.03, 5.03, -36.9, -27.4, -20.7], "optB88-vdW": [4.42, 4.42, -30.4, -22.0, -16.2], "RPBE": [2.34, 2.34, -8.3, -3.8, -0.7], "log10_prefactor": 16.8}], "CH3CH(CH3)OH*": [{"step": "CH3CH(CH3)OH* → CH3CH(CH3)O* + H*", "values": "as above"}, {"step": "CH3CH(CH3)OH* → CH3CH(CH3)OH(g)", "rev-vdW-DF2": [1.03, 1.03, 6.5, 8.3, 9.5], "r²SCAN+rVV10": [1.19, 1.19, 4.8, 6.8, 8.2], "optB88-vdW": [1.08, 1.08, 5.9, 7.8, 9.1], "RPBE": [0.13, 0.13, 13.0, 13.1, 13.1], "log10_prefactor": 17.3}, {"step": "CH3CH(CH3)OH* → CH3CH(CH2)OH* + H*", "rev-vdW-DF2": [-0.52, 0.69, 6.6, 7.6, 8.3], "r²SCAN+rVV10": [-0.64, 0.69, 6.6, 7.6, 8.3], "optB88-vdW": [-0.44, 0.77, 5.8, 6.9, 7.7], "RPBE": [-0.16, 0.97, 3.6, 5.1, 6.2], "bonds_at_the_saddle": "C–H 1.54 Å", "log10_prefactor": 13.7}], "(Cp)*": [{"step": "(Cp)* → CHCHCHCHCH*", "rev-vdW-DF2": [-0.53, 0.63, 6.7, 7.8, 8.6], "r²SCAN+rVV10": [-0.61, 0.65, 6.6, 7.7, 8.5], "optB88-vdW": [-0.52, 0.66, 6.4, 7.6, 8.4], "RPBE": [-0.46, 0.69, 6.2, 7.4, 8.2], "bonds_at_the_saddle": "C–C 2.00 Å", "log10_prefactor": 13.4}, {"step": "(Cp)* → cyclo[CCHCHCHCH]* + H*", "rev-vdW-DF2": [-0.31, 0.75, 6.2, 7.3, 8.2], "r²SCAN+rVV10": [-0.41, 0.75, 6.2, 7.4, 8.2], "optB88-vdW": [-0.29, 0.8, 5.7, 6.9, 7.8], "RPBE": [-0.27, 0.78, 5.9, 7.1, 8.0], "bonds_at_the_saddle": "C–H 1.51 Å", "log10_prefactor": 14.0}]}, "the_precursor_alone": {"about": "One dose and purge of the precursor on the clean face at 400 °C, in rev-vdW-DF2's simulation.", "gases_given_off_less_taken_up_per_nm2": {"H2(g)": 8.6, "MoH2Cp2(g)": -1.5, "C2H2(g)": 0.011, "CpH(g)": 0.0056}, "left_on_each_nm2": {"C2*": 6.4, "C*": 0.84, "CCHCHCC*": 0.23}, "one_of_its_routes": "MoH2Cp2(g) → Mo(s) + 6 H2(g) + 5 C2*", "steps": [{"step": "MoH2Cp2(g) → MoH2Cp2*", "values": "as above"}, {"step": "MoH2Cp2* → MoHCp2* + H*, with no saddle by assumption", "values": "as above"}, {"step": "MoHCp2* → MoCp2* + H*", "values": "as above"}, {"step": "MoCp2* → Mo(Cp)* + (Cp)*", "values": "as above"}, {"step": "Mo(Cp)* → Mo* + (Cp)*", "values": "as above"}, {"step": "(Cp)* → CHCHCHCHCH*", "times": "2", "values": "as above"}, {"step": "CHCHCHCHCH* → CHCHCCHCH* + H*", "times": "2", "rev-vdW-DF2": [-0.44, 0.43, 10.5, 11.0, 11.4], "r²SCAN+rVV10": [-0.53, 0.4, 10.7, 11.2, 11.6], "optB88-vdW": [-0.42, 0.48, 9.9, 10.5, 11.0], "RPBE": [-0.38, 0.49, 9.8, 10.5, 10.9], "bonds_at_the_saddle": "C–H 1.54 Å", "log10_prefactor": 14.8}, {"step": "CHCHCCHCH* → CHCHCCH* + CH*", "times": "2", "rev-vdW-DF2": [-0.7, 0.56, 7.8, 8.7, 9.4], "r²SCAN+rVV10": [-0.83, 0.51, 8.3, 9.2, 9.8], "optB88-vdW": [-0.64, 0.67, 6.5, 7.7, 8.6], "RPBE": [-0.72, 0.61, 7.2, 8.2, 9.0], "bonds_at_the_saddle": "C–C 1.90 Å", "log10_prefactor": 13.6}, {"step": "CHCHCCH* → C2H2* + CHC*", "times": "2", "rev-vdW-DF2": [-0.95, 0.41, 8.9, 9.6, 10.1], "r²SCAN+rVV10": [-1.09, 0.4, 9.0, 9.7, 10.2], "optB88-vdW": [-0.95, 0.46, 8.4, 9.2, 9.8], "RPBE": [-0.97, 0.46, 8.4, 9.2, 9.8], "bonds_at_the_saddle": "C–C 1.85 Å", "log10_prefactor": 13.2}, {"step": "C2H2* → CHC* + H*", "times": "2", "rev-vdW-DF2": [-0.03, 1.07, 3.5, 5.3, 6.5], "r²SCAN+rVV10": [-0.08, 1.12, 3.0, 4.8, 6.1], "optB88-vdW": [-0.01, 1.1, 3.2, 5.0, 6.3], "RPBE": [0.01, 1.12, 3.0, 4.9, 6.2], "bonds_at_the_saddle": "C–H 1.69 Å", "log10_prefactor": 14.7}, {"step": "CHC* → C2* + H*", "times": "4", "values": "as above"}, {"step": "CH* → C* + H*", "times": "2", "values": "as above"}, {"step": "2 C* → C2*", "values": "as above"}, {"step": "2 H* → H2*, with no saddle by assumption", "times": "6", "note": "Many starts of H2* fell apart as they relaxed on the learned potential PET-MAD, so the simulation lets it split and rejoin with no saddle, beside any path that has one. DFT didn't test that.", "reaction_energy_eV": {"rev-vdW-DF2": 1.01, "r²SCAN+rVV10": 1.13, "optB88-vdW": 0.99, "RPBE": 0.95}}, {"step": "H2* → H2(g)", "times": "6", "rev-vdW-DF2": [0.4, 0.4, 10.5, 11.1, 11.6], "r²SCAN+rVV10": [0.49, 0.49, 9.5, 10.3, 10.9], "optB88-vdW": [0.35, 0.35, 11.0, 11.6, 11.9], "RPBE": [0.21, 0.21, 12.6, 12.8, 13.0], "log10_prefactor": 14.7}, {"step": "Mo* → Mo(s)", "values": "as above"}]}, "by_thermodynamics": {"about": "Each reactant's most favourable overall reaction by itself or with the film, whatever its rate, among the calculated solids and this network's gases, by rev-vdW-DF2's free energy at 300 °C.", "MoH2Cp2": {"reaction": "19 Mo(s) + MoH2Cp2(g) → 10 Mo2C(s) + 6 H2(g)", "electronic energy, and free energy at 200, 300 and 400 °C with each gas at 1 bar, in eV": {"rev-vdW-DF2": [-7.08, -11.15, -11.71, -12.3], "r²SCAN+rVV10": [-6.01, -10.07, -10.64, -11.23], "optB88-vdW": [-6.64, -10.7, -11.27, -11.86], "RPBE": [-4.25, -8.32, -8.88, -9.47]}, "agreement": "The functionals agree on the sign at 300 °C, where they differ by up to 2.83 eV, or 27% of its mean size."}, "CH3CH(CH3)OH": {"reaction": "13/2 Mo(s) + CH3CH(CH3)OH(g) → 3 Mo2C(s) + 1/2 MoO2(s) + 4 H2(g)", "electronic energy, and free energy at 200, 300 and 400 °C with each gas at 1 bar, in eV": {"rev-vdW-DF2": [-1.43, -3.79, -4.09, -4.41], "r²SCAN+rVV10": [-0.98, -3.34, -3.64, -3.96], "optB88-vdW": [-1.47, -3.83, -4.13, -4.45], "RPBE": [-0.16, -2.52, -2.82, -3.14]}, "agreement": "The functionals agree on the sign at 300 °C, where they differ by up to 1.31 eV, or 36% of its mean size."}}, "decomposition_in_the_gas": {"method": "Single points in Gaussian bases in our DFT code, on PBE0-D3(BJ) structures, for the single steps that a search with the learned potential OrbMol-v2 found likeliest. Saddles have transition-state theory's rates, and bonds that break without one a ceiling, from rejoining at every collision. The rates are for 10 Pa of the vapour in 100 Pa of N2, and are forward ones alone, so less is lost where the products rejoin. Surfaces, chains and routes of several steps aren't counted, and can be far faster. Against 5 measured rates of silanes' and aluminium alkyls' eliminations at high pressure, the rates were off by a mean factor of 18.1 in ωB97M-V, 19.8 in PBE0-D3(BJ) and 86.0 in r²SCAN-D4. As free-energy barriers, in ωB97M-V, 8 differences between them of over 0.2 eV (0.68 on average) were 29% off, and 100% had the right sign. So ωB97M-V missed our pass mark (tenfold, with differences under 50% off and 85% right in sign). No transition metal's rate was checked, nor the slowing at low pressure. These rates aren't in the simulation.", "MoH2Cp2": {"fastest_at_400_°C": "MoH2Cp2 → MoCp2 + H2", "doubts": ["Some of these results are doubtful; see the notes after them."], "log10 of a ceiling on the calculated channels' forward rate per second at 200, 300 and 400 °C": {"ωB97M-V": [-1.3, 1.6, 3.7], "PBE0-D3(BJ)": [-1.9, 1.2, 3.3], "r²SCAN-D4": [-2.4, 0.8, 3.0], "ωB97M(2)": [-4.0, -0.6, 1.8]}, "notes_on_the_results": {"doubts": ["The fastest channel, MoH2Cp2 → MoCp2 + H2, needs a change of spin, so its real rate may be lower by many powers of ten.", "CCSD(T)'s barrier of MoH2Cp2 → MoCp2 + H2 isn't given, as its restricted orbitals can't hold opposed spins."]}}, "CH3CH(CH3)OH": {"fastest_at_400_°C": "CH3CH(CH3)OH → CH3CHCH2 + H2O", "log10 of the calculated channels' forward rate per second at 200, 300 and 400 °C": {"ωB97M-V": [-16.1, -10.9, -7.3], "PBE0-D3(BJ)": [-15.7, -10.5, -6.9], "r²SCAN-D4": [-14.0, -9.2, -5.6], "ωB97M(2)": [-16.6, -11.3, -7.6], "CCSD(T)": [-16.9, -11.6, -7.8]}}}}, "simulated_growth": {"about": "Simulated every 25 °C. Growth is the metal's atoms a nm² in the last cycle, and counts from 0.15. It's unlimited, as in chemical vapour deposition, if it's over 30 or if a dose of the precursor by itself still deposits over a quarter as much after 200 to 1,900 s of it, on the shared steps, which lack any traps or routes that this cycle's add. That deposit may then still be changing, by tenfold or more. What one reactant deposits otherwise is named at about that share, and etching is a net loss of the metal. Such rates assume an endless supply of gas. Self-limited growth needn't be saturated, since the cycle may clear the residues that stop a reactant by itself. A window is where growth is self-limited, the metal's share of the deposit is within 9 at.% of the film's, the precursor doesn't go on depositing with its residues, and no foreign solid is named. One is named only if it's favoured at the end of every dose (in unlimited growth, of the precursor's), among the elements and the incomplete set of compounds, nearly all binary, that were calculated. The face also has to hold over one atom a nm² of each of its foreign elements, even if only in whole ligands, so a solid may be favoured within a window too. Of several, the one that gains most for each of its atoms is named, though another may be more stable. All four functionals put every checked deposition from a halide, a carbonyl or RuO4 too far uphill, by about half of its enthalpy's mean size, so a lack of growth, or etching, may be false even where they agree.", "doubt": "As the precursor lands, a ligand already lets go of much of its hold on the metal, so its binding includes that, and its first barriers aren't those of the whole molecule. Whether a search finds such a form is partly chance, and can make similar precursors' binding differ by over 2 eV. The precursor's carbon has no sink in the model's main runs, so any that stays shuts the face, and limits the growth by assumption. A lack of deposition by the precursor alone, or a window's upper end, is therefore no sign that it's stable. In the other limit, if its carbon can also become graphite with no barrier, which may be too easy, the precursor alone first goes on depositing at 75 °C in rev-vdW-DF2. Only bare C atoms and chains become graphite, so any other fragments can jam the face, and delay that by over 100 K.", "rev-vdW-DF2": {"outcomes": {"50 to 650 °C": "no growth of Mo, with solid C favoured"}, "°C": [100, 150, 200, 250, 300, 350, 400], "Mo in a cycle": [0, 0, 0, 0, 0, 0, 0], "Mo from the precursor alone, with no sink for its carbon": [0, 0, 0, 0, 0, 0, 0], "Mo from the precursor alone, if its residues can form solids, and its carbon graphite, with no barrier": [0.98, 12, 17, 18, 100, 930, 130000], "C left in broken ligands by its first dose": [17, 16, 16, 16, 15, 15, 15], "at_400_°C_where_the_cycles_give_no_growth": {"left_on_each_nm2": {"C2*": 6.4, "C*": 1.0, "CCHCHCC*": 0.18}}}, "r²SCAN+rVV10": {"outcomes": {"50 to 650 °C": "no growth of Mo, with solid C favoured"}, "°C": [100, 150, 200, 250, 300, 350, 400], "Mo in a cycle": [0, 0, 0, 0, 0, 0, 0], "Mo from the precursor alone, with no sink for its carbon": [0, 0, 0, 0, 0, 0, 0], "Mo from the precursor alone, if its residues can form solids, and its carbon graphite, with no barrier": [0.37, 4.4, 26, 17, 61, 510, 130000], "C left in broken ligands by its first dose": [17, 17, 16, 16, 16, 15, 15], "at_400_°C_where_the_cycles_give_no_growth": {"left_on_each_nm2": {"C2*": 6.5, "C*": 0.46, "CCHCHCC*": 0.26}}}, "optB88-vdW": {"outcomes": {"50 to 650 °C": "no growth of Mo, with solid C favoured"}, "°C": [100, 150, 200, 250, 300, 350, 400], "Mo in a cycle": [0, 0, 0, 0, 0, 0, 0], "Mo from the precursor alone, with no sink for its carbon": [0, 0, 0, 0, 0, 0, 0], "Mo from the precursor alone, if its residues can form solids, and its carbon graphite, with no barrier": [0.056, 0, 16, 14, 26, 180, 1400], "C left in broken ligands by its first dose": [17, 16, 16, 16, 16, 15, 15], "at_400_°C_where_the_cycles_give_no_growth": {"left_on_each_nm2": {"C2*": 6.2, "C*": 1.3, "CCHCHCC*": 0.22}}}, "RPBE": {"outcomes": {"50 to 650 °C": "no growth of Mo, with solid C favoured"}, "°C": [100, 150, 200, 250, 300, 350, 400], "Mo in a cycle": [0, 0, 0, 0, 0, 0, 0], "Mo from the precursor alone, with no sink for its carbon": [0, 0, 0, 0, 0, 0, 0], "Mo from the precursor alone, if its residues can form solids, and its carbon graphite, with no barrier": [0.16, 6.5, 11, 120, 1600, 17000, 130000], "C left in broken ligands by its first dose": [14, 14, 13, 13, 13, 12, 12], "at_400_°C_where_the_cycles_give_no_growth": {"left_on_each_nm2": {"C2*": 5.9, "C*": 0.94}, "most_limiting_step": "The face is still slowly filling with C, of which the doses remove less than they bring."}}, "rev-vdW-DF2, if every adsorbate crowds every other": {"50 to 650 °C": "no growth of Mo, with solid C favoured"}}, "one_simulated_cycle": {"about": "Cycle 100 of rev-vdW-DF2's simulation at 400 °C, on each nm². Only the largest amounts are given.", "doses": [{"dose": "MoH2Cp2", "gases_given_off_less_taken_up": {}, "left_after_its_purge": {"C2*": 6.4, "C*": 1.0, "CCHCHCC*": 0.18}}, {"dose": "CH3CH(CH3)OH", "gases_given_off_less_taken_up": {}, "left_after_its_purge": {"C2*": 6.4, "C*": 1.0, "CCHCHCC*": 0.18}}]}, "simulated_window_up_to_400_°C": {"rev-vdW-DF2": "none", "r²SCAN+rVV10": "none", "optB88-vdW": "none", "RPBE": "none", "agreement": "No functional has one.", "rev-vdW-DF2, if every adsorbate crowds every other": "none"}}